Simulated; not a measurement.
{"material": "amorphous SiO₂/largely crystalline HfO₂ with an oxide layer of 75% Ce and 25% Al", "family": "dipole layers between amorphous silica and largely crystalline hafnia", "design": {"dopant": "Al", "codopant": "Ce", "share": 75}, "added_cations_1e14_per_cm2": {"Al": 1.81, "Ce": 5.44}, "method": "Learned potentials made this structure. NEP89 quenched the two films, and PET-MAD relaxed them, and then, with every mass set to 25 u, melted the middle of the stack at 5000 K, held it at 3200 K for 4.5 ps, cooled it to 1400 K in 9 ps and then to 100 K, and relaxed it. r²SCAN at 500 eV (PAW, Γ point, dipole correction) then relaxed it for up to 12 steps, towards 0.12 eV/Å. Atoms tagged 0 stayed where the potentials put them, and those tagged 2 moved as one body. The undoped stacks' and crystalline oxides' values were calculated beforehand in the DFT code, with the same PAW files. A threshold shift is the vacuum step of a blank, which is the same stack with a layer of HfO₂, less this stack's.", "check_against_measurements": "This method missed its check: for six elements, differences between mean shifts were 0.32 V off, where 0.25 was allowed and predicting no change gives 0.44. That supports a large change's direction, and not its size. The other quantities are unchecked. Measured with Al alone, in other stacks: +40 mV for each 10¹⁴/cm² (Suarez-Segovia et al., IEEE Electron Device Letters), and +0.12 V for 0.56 nm of its oxide (Zheng et al., IEEE Transactions on Electron Devices, 2022). No measured shift was compared for Ce.", "limits": "There is no silicon channel, gate metal or fixed charge, and the layer was put at the interface by hand. The potentials have no explicit long-range electrostatics. PET-MAD's energies favour large dipoles more than r²SCAN's do, so it probably exaggerates differences between layers. The slab's free faces can set its gap. The melt's height is fixed by an assumed volume for each oxide, which the added thickness mostly repeats.", "note": "This is one small glass. Its step scatters from glass to glass by 0.6 to 1.2 V, depending on the layer, so only the mean of many is a prediction. A state's shares are as the DFT code divides it among the atoms, and another division would give other shares.", "zero_of_the_shifts": "The blank only adds HfO₂ to HfO₂, which should shift nothing, yet its vacuum step lies 0.26 ± 0.05 V from that of the stack with no layer, for an unknown cause. So the zero of these shifts is unsure by about that much, and those from the blank were mostly more negative than the measured ones.", "threshold_shift_of_all_cells_V": {"mean": -0.369, "standard_error": 0.062, "cells": 121, "mean_from_the_stack_with_no_layer": -0.102}, "r2SCAN": {"vacuum_step_hafnia_less_silica_eV": -0.903, "slab_gap_eV": 1.607, "highest_filled_state_shares": {"O": 0.9, "Si": 0.0, "Hf": 0.04, "Ce": 0.06, "Al": 0.0}, "lowest_empty_state_shares": {"O": 0.03, "Si": 0.0, "Hf": 0.0, "Ce": 0.97, "Al": 0.0}, "threshold_shift_V": -0.919, "largest_force_left_eV_per_angstrom": 0.076, "dopants": {"Al": {"effective_coordination_number": 4.25, "oxygen_bond_angstrom": 1.816, "share_of_its_oxygens_on_Si": 0.38, "share_of_its_oxygens_on_Hf": 0.5}, "Ce": {"effective_coordination_number": 4.8, "oxygen_bond_angstrom": 2.214, "share_of_its_oxygens_on_Si": 0.41, "share_of_its_oxygens_on_Hf": 0.45}}, "Si_O_Si_bridges": 42, "oxygens_on_one_Si": 12, "O_O_bonds": 0}, "structure_from_the_learned_potentials": {"cell_angstrom": [10.5, 10.5, 29.0], "elements": "O O Si O O O O O O Si Si Si Si O O Si O Si O O O Si Si O O Si O O Si O O O O Si O Si Si O O Si O O O O O O O O Si O O O Si O O O O Si Si Si Si O Si Si O O O O O Si O O Hf O O Hf O Hf Hf O O O Hf Hf O O Hf O Hf O Hf O O O Hf O Hf O O O O O Hf O O O O O O O O O O O O O O O O Hf O O Hf Hf O O O Hf O O Hf Hf O O O Hf O O Hf Hf O Hf Hf Hf O O O O Ce O O O Ce Ce O O O Al Ce O Ce O Ce O O O Al", "tags": "11001001010010001110111011101010100111100110100101100101011000010011101021212121212121112222221211111221222211121111211111121122221122221221212211111111111111111111111", "positions_angstrom": [[4.023, 8.735, 17.862], [4.49, 8.642, 9.806], [0.344, 5.976, 6.113], [9.718, 9.804, 5.302], [7.595, 2.181, 10.921], [4.152, 6.838, 7.8], [7.251, 0.693, 5.186], [10.149, 4.78, 10.394], [0.529, 8.757, 7.42], [6.487, 1.009, 10.707], [0.458, 9.596, 8.792], [3.5, 6.407, 6.373], [7.513, 8.232, 15.231], [6.832, 5.11, 6.663], [0.654, 3.058, 7.845], [5.507, 4.121, 6.532], [7.004, 10.395, 9.65], [9.382, 8.504, 11.12], [7.886, 5.547, 9.066], [6.113, 8.684, 7.806], [2.954, 2.073, 8.657], [4.335, 2.766, 9.207], [8.717, 5.522, 10.471], [4.323, 5.068, 5.916], [0.308, 8.409, 11.884], [1.529, 9.457, 11.587], [2.956, 6.742, 16.464], [5.189, 3.599, 8.04], [1.336, 2.01, 8.835], [5.562, 2.706, 5.66], [7.744, 4.689, 11.49], [8.28, 10.356, 7.389], [7.211, 3.026, 13.471], [6.818, 10.139, 8.072], [4.544, 0.043, 5.27], [2.379, 3.812, 13.468], [8.044, 3.172, 12.135], [5.224, 7.465, 12.151], [9.628, 9.128, 9.627], [5.759, 1.071, 5.823], [3.595, 9.379, 7.42], [3.425, 6.499, 10.747], [1.156, 3.238, 14.44], [9.48, 6.137, 7.043], [5.183, 4.96, 13.111], [8.721, 3.647, 7.393], [3.735, 7.748, 5.411], [1.629, 9.483, 9.937], [0.486, 8.895, 5.786], [0.868, 2.389, 10.323], [8.773, 7.026, 10.973], [1.92, 6.02, 6.591], [4.563, 8.34, 8.224], [9.676, 3.04, 12.276], [1.916, 9.595, 5.342], [4.033, 3.87, 10.324], [0.292, 7.362, 5.217], [3.986, 7.949, 11.206], [7.458, 10.117, 13.105], [8.717, 0.44, 5.918], [3.476, 9.358, 5.792], [0.119, 4.393, 5.634], [10.071, 3.192, 6.629], [0.355, 3.582, 11.265], [9.642, 1.796, 5.916], [0.574, 0.648, 8.416], [2.97, 8.885, 12.025], [1.219, 0.3, 12.438], [5.171, 1.62, 10.004], [8.234, 5.179, 7.53], [8.369, 9.373, 11.996], [5.866, 0.78, 7.419], [6.618, 5.92, 22.287], [8.397, 5.608, 18.093], [4.869, 7.033, 21.996], [6.791, 6.883, 18.318], [6.616, 4.547, 23.759], [4.913, 4.357, 19.601], [1.37, 3.256, 23.387], [6.73, 5.71, 20.109], [3.12, 4.547, 23.758], [6.536, 0.491, 20.07], [8.369, 8.506, 23.383], [3.116, 2.082, 17.682], [1.371, 9.762, 21.801], [1.47, 5.62, 18.3], [8.378, 4.236, 19.669], [10.084, 0.17, 20.007], [3.118, 5.92, 22.285], [3.118, 9.797, 23.759], [10.119, 0.673, 22.283], [10.119, 4.55, 23.76], [3.119, 2.106, 23.814], [6.619, 7.356, 23.812], [1.546, 9.768, 19.725], [1.37, 4.511, 21.804], [10.159, 6.759, 18.325], [10.132, 5.658, 20.114], [1.17, 8.219, 18.445], [3.222, 3.504, 16.275], [4.929, 6.035, 18.362], [8.367, 4.511, 21.804], [8.369, 3.256, 23.387], [6.387, 8.536, 19.397], [10.119, 2.108, 23.811], [3.118, 7.356, 23.81], [4.869, 1.785, 21.997], [10.119, 7.359, 23.811], [9.885, 1.326, 16.207], [8.407, 2.884, 18.147], [1.103, 3.111, 17.794], [8.367, 9.761, 21.799], [10.178, 3.034, 19.933], [3.149, 8.405, 20.107], [8.565, 9.234, 16.039], [3.123, 0.452, 20.232], [8.368, 7.036, 21.996], [3.133, 5.604, 20.187], [6.604, 3.193, 19.904], [6.545, 1.839, 18.255], [8.276, 0.39, 18.046], [5.088, 3.204, 17.897], [10.115, 1.691, 18.282], [6.618, 0.67, 22.287], [1.51, 0.598, 18.215], [3.122, 3.144, 19.499], [10.118, 9.799, 23.753], [1.37, 8.506, 23.383], [4.868, 9.758, 21.802], [1.37, 1.788, 21.996], [8.149, 9.734, 19.657], [1.381, 4.159, 19.715], [4.87, 4.509, 21.802], [6.62, 2.106, 23.813], [6.619, 9.797, 23.758], [4.869, 8.504, 23.386], [4.698, 0.727, 18.108], [8.368, 1.787, 21.996], [3.118, 0.67, 22.288], [3.098, 7.001, 18.608], [1.368, 7.036, 21.995], [4.701, 9.763, 19.57], [10.118, 5.922, 22.288], [4.87, 3.255, 23.385], [0.718, 9.26, 15.028], [6.784, 1.558, 16.186], [5.575, 4.98, 15.618], [6.54, 7.496, 16.294], [0.66, 1.022, 14.404], [2.476, 0.845, 15.785], [6.309, 0.37, 12.201], [3.876, 8.554, 14.679], [5.442, 3.167, 14.759], [2.68, 9.23, 16.192], [8.63, 7.367, 14.452], [10.49, 6.738, 16.333], [8.747, 8.068, 18.774], [9.965, 8.096, 15.333], [5.202, 5.396, 11.149], [3.637, 2.813, 13.52], [4.628, 6.624, 14.631], [6.668, 9.107, 14.143], [1.649, 4.874, 16.124], [2.688, 5.278, 14.164], [8.439, 0.5, 14.066], [1.64, 4.11, 12.056], [8.267, 0.584, 15.927]]}, "structure_after_r2SCAN": {"cell_angstrom": [10.5, 10.5, 29.0], "elements": "O O Si O O O O O O Si Si Si Si O O Si O Si O O O Si Si O O Si O O Si O O O O Si O Si Si O O Si O O O O O O O O Si O O O Si O O O O Si Si Si Si O Si Si O O O O O Si O O Hf O O Hf O Hf Hf O O O Hf Hf O O Hf O Hf O Hf O O O Hf O Hf O O O O O Hf O O O O O O O O O O O O O O O O Hf O O Hf Hf O O O Hf O O Hf Hf O O O Hf O O Hf Hf O Hf Hf Hf O O O O Ce O O O Ce Ce O O O Al Ce O Ce O Ce O O O Al", "tags": "11001001010010001110111011101010100111100110100101100101011000010011101021212121212121112222221211111221222211121111211111121122221122221221212211111111111111111111111", "positions_angstrom": [[4.008, 8.682, 17.728], [4.493, 8.631, 9.806], [0.344, 5.976, 6.113], [9.718, 9.804, 5.302], [7.584, 2.211, 10.869], [4.152, 6.838, 7.8], [7.251, 0.693, 5.186], [10.121, 4.783, 10.31], [0.529, 8.757, 7.42], [6.474, 1.039, 10.68], [0.458, 9.596, 8.792], [3.5, 6.407, 6.373], [7.521, 8.213, 15.106], [6.832, 5.11, 6.663], [0.654, 3.058, 7.845], [5.507, 4.121, 6.532], [6.989, 10.411, 9.645], [9.383, 8.51, 11.104], [7.864, 5.569, 9.052], [6.113, 8.684, 7.806], [2.958, 2.047, 8.606], [4.309, 2.768, 9.184], [8.704, 5.541, 10.447], [4.323, 5.068, 5.916], [0.304, 8.413, 11.879], [1.528, 9.455, 11.559], [2.9, 6.722, 16.321], [5.189, 3.599, 8.04], [1.346, 2.003, 8.813], [5.562, 2.706, 5.66], [7.744, 4.706, 11.471], [8.28, 10.356, 7.389], [7.24, 3.015, 13.437], [6.818, 10.139, 8.072], [4.544, 0.043, 5.27], [2.379, 3.811, 13.342], [8.045, 3.187, 12.091], [5.209, 7.45, 12.139], [9.627, 9.128, 9.614], [5.759, 1.071, 5.823], [3.595, 9.379, 7.42], [3.386, 6.511, 10.748], [1.156, 3.226, 14.306], [9.48, 6.137, 7.043], [5.201, 4.927, 13.066], [8.721, 3.647, 7.393], [3.735, 7.748, 5.411], [1.638, 9.45, 9.915], [0.486, 8.895, 5.786], [0.885, 2.392, 10.297], [8.768, 7.033, 10.972], [1.92, 6.02, 6.591], [4.563, 8.34, 8.224], [9.677, 3.048, 12.208], [1.916, 9.595, 5.342], [3.953, 3.887, 10.268], [0.292, 7.362, 5.217], [3.973, 7.948, 11.204], [7.45, 10.139, 13.043], [8.717, 0.44, 5.918], [3.476, 9.358, 5.792], [0.119, 4.393, 5.634], [10.071, 3.192, 6.629], [0.341, 3.602, 11.188], [9.642, 1.796, 5.916], [0.574, 0.648, 8.416], [2.965, 8.897, 12.02], [1.196, 0.329, 12.342], [5.15, 1.652, 10.007], [8.234, 5.179, 7.53], [8.356, 9.406, 11.931], [5.866, 0.78, 7.419], [6.552, 5.893, 22.133], [8.343, 5.58, 17.941], [4.804, 7.006, 21.842], [6.739, 6.86, 18.195], [6.551, 4.52, 23.605], [4.851, 4.332, 19.449], [1.305, 3.229, 23.233], [6.678, 5.686, 19.954], [3.054, 4.52, 23.604], [6.474, 0.472, 19.908], [8.304, 8.479, 23.228], [3.049, 2.068, 17.544], [1.306, 9.734, 21.646], [1.401, 5.592, 18.145], [8.32, 4.212, 19.522], [10.021, 0.155, 19.852], [3.052, 5.893, 22.13], [3.053, 9.77, 23.605], [10.054, 0.646, 22.129], [10.053, 4.522, 23.605], [3.054, 2.079, 23.659], [6.554, 7.329, 23.658], [1.484, 9.74, 19.579], [1.305, 4.484, 21.649], [10.099, 6.737, 18.175], [10.078, 5.638, 19.958], [1.111, 8.185, 18.314], [3.167, 3.511, 16.155], [4.872, 6.012, 18.222], [8.302, 4.484, 21.65], [8.304, 3.229, 23.232], [6.337, 8.516, 19.265], [10.054, 2.081, 23.657], [3.053, 7.328, 23.655], [4.804, 1.758, 21.842], [10.054, 7.332, 23.656], [9.844, 1.327, 16.104], [8.352, 2.846, 18.018], [1.047, 3.077, 17.664], [8.302, 9.734, 21.645], [10.119, 3.011, 19.803], [3.089, 8.384, 19.953], [8.584, 9.201, 15.916], [3.058, 0.429, 20.072], [8.303, 7.008, 21.841], [3.06, 5.58, 20.032], [6.541, 3.173, 19.758], [6.478, 1.81, 18.126], [8.214, 0.348, 17.88], [5.034, 3.172, 17.747], [10.066, 1.667, 18.17], [6.553, 0.643, 22.132], [1.458, 0.547, 18.049], [3.066, 3.128, 19.354], [10.053, 9.772, 23.598], [1.305, 8.479, 23.229], [4.803, 9.731, 21.648], [1.305, 1.76, 21.842], [8.084, 9.707, 19.508], [1.32, 4.14, 19.571], [4.804, 4.482, 21.647], [6.554, 2.079, 23.658], [6.554, 9.77, 23.604], [4.804, 8.477, 23.231], [4.62, 0.694, 17.945], [8.303, 1.76, 21.841], [3.053, 0.643, 22.133], [3.032, 6.973, 18.464], [1.303, 7.009, 21.84], [4.64, 9.737, 19.417], [10.053, 5.894, 22.133], [4.804, 3.228, 23.231], [0.716, 9.275, 14.906], [6.736, 1.525, 16.057], [5.564, 4.958, 15.569], [6.554, 7.462, 16.158], [0.612, 1.033, 14.309], [2.448, 0.874, 15.65], [6.293, 0.408, 12.174], [3.935, 8.568, 14.631], [5.426, 3.147, 14.678], [2.686, 9.255, 16.071], [8.632, 7.37, 14.292], [10.465, 6.738, 16.186], [8.692, 8.042, 18.636], [9.965, 8.099, 15.185], [5.168, 5.378, 11.096], [3.627, 2.812, 13.364], [4.624, 6.594, 14.562], [6.664, 9.122, 14.066], [1.591, 4.883, 15.974], [2.69, 5.272, 14.04], [8.445, 0.504, 13.998], [1.612, 4.174, 11.963], [8.236, 0.557, 15.858]]}, "run_times": ["melt and quench of 2 cells with the learned potential PET-MAD, 64 runs (167 atoms): 2,063 to 5,557 s each on 4 vCPUs (AMD EPYC, Intel Xeon).", "r²SCAN relaxation, 128 runs (167 atoms): 404 to 10,695 s each on 16 vCPUs (AMD EPYC, Intel Xeon).", "HSE06 single point, 3 runs (167 atoms): 471 to 1,102 s each on 16 vCPUs (AMD EPYC, Intel Xeon)."]}